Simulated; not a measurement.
{"formula": "RbInSe2", "space_group": "C2/c", "property": "spin–orbit splittings at the band edges", "method": {"name": "r²SCAN with spin–orbit coupling", "program": "dft", "known_error": "In our tests on 11 semiconductors with no atom heavier than tellurium, r²SCAN's split-off energies were typically 5% under the measured ones (in Carrier and Wei, arXiv:cond-mat/0403409), while its gaps are usually too narrow, and its spin splittings have had only one test against measurement (Sakano et al., arXiv:1205.3005)."}, "notes": ["The bands, and so the gap, were made self-consistent with spin–orbit coupling, with no atom moved.", "The crystal has an inversion, which with time reversal keeps every level twofold, so no band's spins are split.", "The remaining notes are on the crystal's structure and ground state.", "The gap in r²SCAN+rVV10 is typically 20 to 30% too narrow, by our tests."], "structure": {"cell": {"a": 11.515, "b": 11.514, "c": 16.234, "beta": 100.15}, "sites": [["Rb", "8f", 0.0343, 0.1865, 0.3899], ["Rb", "8f", 0.2167, 0.437, 0.1152], ["In", "8f", 0.1018, 0.1884, 0.6598], ["In", "8f", 0.1469, 0.4372, 0.8396], ["Se", "4e", 0, 0.4234, 0.25], ["Se", "4e", 0, 0.9506, 0.25], ["Se", "8f", 0.0479, 0.313, 0.94], ["Se", "8f", 0.2025, 0.0619, 0.5605], ["Se", "8f", 0.2365, 0.1872, 0.2505]], "relaxed_in": "r²SCAN+rVV10", "starting_structure": "a measured one from the Crystallography Open Database"}, "values": {"r²SCAN_gap_without_the_coupling_eV": 2.17, "r²SCAN_gap_with_the_coupling_eV": 2.07, "valence_top_at": "Γ", "conduction_bottom_at": "Γ", "valence_spin_splitting_meV": 0, "valence_spin_splitting_coefficient_α_eV_Å": 0, "conduction_spin_splitting_meV": 0, "conduction_spin_splitting_coefficient_α_eV_Å": 0}, "ground_state": {"method": "r²SCAN+rVV10", "program": "dft", "energy_above_hull_meV_per_atom": 0, "magnetic_order": "none"}, "notes_on_the_results": {"notes": ["Without the coupling, neither edge is a threefold level that lies clear of the other bands, so no split-off energy is given."]}, "run_times": {"this_property": ["r²SCAN single point (32 atoms, 12 k-points): 36 s on 4 vCPUs (AMD EPYC).", "r²SCAN single point (32 atoms, 48 k-points): 18 s on 16 vCPUs (AMD EPYC).", "r²SCAN single point with band energies, 2 runs (32 atoms, 12 k-points): 23 s (bands at 21 k-points) and 32 s (bands at 36 k-points) on 16 vCPUs (AMD EPYC).", "r²SCAN+SOC single point with band energies (32 atoms, 12 k-points, with a search for the band edges over many further k-points): 50 s on 16 vCPUs (AMD EPYC).", "Together these used 35 vCPU-minutes."]}}